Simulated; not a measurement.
{"material": "amorphous Hf₅₁Zr₄₀Sr₉ oxide", "nominal_atomic_percent": {"Hf": 17.53, "O": 65.64, "Sr": 3.09, "Zr": 13.75}, "how_its_cells_were_made": "The learned potential PET-MAD-S 1.6 cooled 6 melts of about 101 atoms (starting temperature 4200 to 4500 K) at 92 to 99 K/ps, with its pressure corrected to DFT's, to 45% of their starting temperature, and then to 300 K in a few ps. VASP, in r²SCAN+rVV10 without spin, then relaxed each glass's atoms and volume at 0 K. Springs kept the hot anions from pairing. So fast a quench leaves more disorder than a real glass has, and the composition may really crystallise or unmix.", "cells": 6, "density": {"method": "The volume that VASP's r²SCAN+rVV10 gave after the learned potential's quench.", "known_error": "It was 4% from the measured density (root mean square) in 45 oxide glasses and dense films.", "g_per_cm3": 7.3}, "thermal_conductivity": {"method": "Calculated by the harmonic theory of Allen and Feldman, in r²SCAN+rVV10 without spin, by our plane-wave PAW DFT code. That relaxed each cell's atoms again at its volume, to 0.003 eV/Å, and found its force constants by perturbation theory, at 500 eV and Γ. They were interpolated to 4×4×4 wavevectors, with the long-ranged forces of the Born charges. A mode's diffusivity sums its couplings to the others by the heat flux, and we gave that sum's delta function a Gaussian's standard deviation of 1.1 meV, which is four spacings of the lower half of the modes. The modes have Bose–Einstein statistics, and the structure is frozen at every temperature. Anharmonicity, the long free paths of sound waves, any electrons' heat and a film's interfaces are left out.", "known_error": "It usually reads low, and it failed its check on films. For about 55 bulk oxide glasses at room temperature, it gave a median 0.8 of the measured value, and 0.65 to 1.1 for eight in ten. About a quarter of those were measured as diffusivities, which we multiplied by our own heat capacities. For 19 oxide and nitride films the median was 0.8 too, but that range was 0.5 to 1.6, and it predicted the changes between one laboratory's films no better than assuming none. In–Zn and In–Ga–Zn oxides read 0.45 to 0.75, and no oxide of Hf or Zr could be checked. Other temperatures are nearly unchecked, and the cold values can be much lower still, as Si₃N₄'s was at 100 K.", "numerical_tests": "In tests on three to fourteen oxide cells each, other k-points, a higher cutoff or HSE06 moved the value at 300 K by under 2%. Twice the atoms moved Al₂O₃'s by 2%, and SiO₂'s by −1 ± 8%. VASP's force constants, with our own sum, agreed within 3% in two cells.", "cautions": ["Some of these results are doubtful; see the notes after them."], "at_300_k_w_per_m_k": 0.852, "its_standard_error_over_the_cells": 0.01, "by_cell_at_300_k_w_per_m_k": {"1": 0.839, "2": 0.818, "3": 0.835, "4": 0.89, "5": 0.883, "6": 0.846}, "thermal_diffusivity_at_300_k_mm2_per_s": 0.348, "by_temperature_w_per_m_k": {"100 K": 0.418, "150 K": 0.582, "200 K": 0.704, "250 K": 0.79, "300 K": 0.852, "400 K": 0.928, "500 K": 0.97, "600 K": 0.995}, "notes_on_the_results": {"cautions": ["In cells 2 and 6, some interpolated modes away from Γ are imaginary, and are left out."]}}, "minimum_thermal_conductivity": {"method": "Cahill and Pohl's formula, for comparison, with the speeds of sound from Voigt's averages of VASP's r²SCAN+rVV10 elastic constants. For those a learned potential proposed how the ions follow a strain.", "known_error": "For about 75 oxides and nitrides, the value at 300 K was a median 1.0 times the measured one, and 0.7 to 1.6 for eight in ten. Such cells' Young's moduli average about a fifth under the measured ones, so the speeds are probably a tenth low.", "longitudinal_and_transverse_speeds_km_per_s": [5.11, 2.66], "at_300_k_w_per_m_k": 0.94, "at_high_temperature_w_per_m_k": 1.1}, "thermodynamics": {"method": "Our harmonic sums over the same r²SCAN+rVV10 modes of our DFT code, at constant volume.", "known_error": "They weren't checked against measurements. They leave out anharmonicity, expansion, the glass transition and the configurational entropy.", "heat_capacity_j_per_g_k": {"100 K": 0.139, "150 K": 0.21, "200 K": 0.265, "250 K": 0.306, "300 K": 0.335, "400 K": 0.372, "500 K": 0.393, "600 K": 0.405}, "vibrational_entropy_at_300_k_j_per_k_and_mole_of_atoms": 20.3, "zero_point_energy_mev_per_atom": 66.3}, "vibrations": {"method": "Our sums over the same harmonic r²SCAN+rVV10 modes and Allen–Feldman diffusivities of our DFT code, with the cells pooled. A participation ratio is 1 where all atoms share a mode's energy equally.", "known_error": "They weren't checked against measurements. In four cells of various glasses, VASP's wavenumbers agreed within about 5 cm⁻¹ (root mean square). So small a cell describes the lowest band poorly, and overstates a localised mode's participation ratio.", "columns": ["per cent of the modes", "their mean diffusivity in mm²/s", "per cent of the conductivity at 300 K", "their mean participation ratio at Γ", "per cent of the infrared intensity at Γ, by the Born charges of every cell"], "by_wavenumber_per_cm": {"0 to 50": [1.7, 0.879, 5.5, 0.15, 0.2], "50 to 100": [7.7, 0.488, 13.9, 0.23, 0.7], "100 to 150": [10.1, 0.405, 14.8, 0.28, 1.5], "150 to 200": [9.0, 0.376, 12.0, 0.34, 3.4], "200 to 250": [8.6, 0.317, 9.3, 0.38, 6.2], "250 to 300": [7.8, 0.286, 7.3, 0.38, 11.1], "300 to 350": [7.2, 0.295, 6.6, 0.37, 16.4], "350 to 400": [7.1, 0.307, 6.3, 0.35, 16.5], "400 to 450": [7.4, 0.319, 6.3, 0.35, 13.4], "450 to 500": [7.2, 0.301, 5.3, 0.33, 9.6], "500 to 550": [6.5, 0.285, 4.2, 0.31, 7.5], "550 to 600": [5.8, 0.264, 3.2, 0.29, 6.0], "600 to 650": [3.6, 0.257, 1.7, 0.26, 2.2], "650 to 700": [3.1, 0.304, 1.6, 0.29, 1.9], "700 to 750": [3.5, 0.256, 1.3, 0.24, 1.4], "750 to 800": [2.8, 0.163, 0.6, 0.15, 1.4], "800 to 850": [0.9, 0.058, 0.1, 0.05, 0.5]}}, "dielectric_response": {"method": "Perturbation theory in r²SCAN+rVV10 by our DFT code, on a shifted 2×2×2 mesh, with the ions' part from the harmonic modes at Γ. One soft mode can dominate that part in a cell, so these are medians over every cell.", "known_error": "These weren't themselves checked against measurements. In 356 oxide cells both constants were a median 2% above those of a method in VASP, whose static constant erred by about 25% against measured oxides. That one was 1.6 to 1.8 times too high for five of nine films with much La or Zr, and only 0.4 to 0.6 of the four highest measured constants, those of Nb₂O₅, SrTa₂O₆, LaLuO₃ and a bismuth borate.", "electronic_dielectric_constant": 4.28, "static_dielectric_constant": 20.3, "mean_born_charges_e": {"Hf": 4.94, "O": -2.51, "Sr": 2.66, "Zr": 5.06}}, "run_times": ["r²SCAN+rVV10 relaxation, perturbation theory with a field and Allen–Feldman sums in our DFT code, 6 runs (98 to 102 atoms): 684 to 878 s each on 16 vCPUs (AMD EPYC)."]}